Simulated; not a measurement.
{"film": "amorphous In–Ga–Zn oxide (In:Ga:Zn = 4:1:1)", "defect": "one Cl in place of an O", "series": "Cl atoms in place of O in amorphous In–Ga–Zn oxide (In:Ga:Zn = 4:1:1), from site to site", "method": "Plane-wave PAW DFT in our DFT code, at the one k-point (¼, ¼, ¼) and at the film's own fixed lattice. r²SCAN found the structures, with the middle of a smooth cutoff at 330 eV in the searches and then at 540 eV. HSE06, DD-PBE0 and HISS are single points at those structures, at 510 eV. DD-PBE0 has 1/ε∞ = 0.257 of exact exchange, by the film's calculated ε∞, and HISS is a double range-separated hybrid. An even number of electrons was relaxed without spin, and then tested for a lower magnetic state in r²SCAN, but not in the hybrids. \"HSE06, relaxed\" is no single point, but has each structure converged again in HSE06. At each charge DFT relaxed starting structures about the site. Where a first round of those gave a form of the wanted sort, with an even number of electrons, a learned potential proposed more. The lowest form of that sort was taken, which needn't be the lowest in the cell. Where hops were searched, it then settled, step by step, into any lower minimum that it reaches with its charge kept, either over less than 0.2 eV or, if that minimum is no hop away, by a way no higher than its lowest hop. The film wasn't annealed about it. At +1 it's the ion Cl⁻ at the chosen O's site, or within 2.5 Å of it. At −1, r²SCAN searched for a form that traps two further electrons on metals, of which one lies within 4.2 Å of that site or of the ion. Where there is none, or the level (+1/−1) lies over the conduction edge, it's a shallow donor as far as this search shows, and any such trap is at most metastable. Its starts had the ion at or beside its site, so that form and level are for an ion that has had no time to diffuse away. Parting into a neutral vacancy and a distant ion is often lower, and is estimated apart, where both were calculated. That adds the vacancy's formation energy to that of the added ion that is its cell's lowest in r²SCAN, with no interaction or barrier. Charge 0 wasn't searched, since all three traps of one electron that we tested gave it to the band in a larger cell. A formation energy has the Fermi level at the same method's conduction edge, counts Cl from ½Cl₂ and O from ½O₂ at rest, and has Kumagai and Oba's correction for a charge's images. A level (q/q′) is the Fermi level at which those charges' lowest forms tie. Unless they say otherwise, levels are counted from the same method's conduction edge in the perfect cell, with its atoms at rest, so a positive one is in the band. The valence edge is that cell's highest filled level, and a level under it means that the holes would rather be in the band. Two charges' forms may lie at different places, and what is calculated from both then includes the energy of that move. The edges are from a 2×2×2 mesh through Γ. Electrons that spread over more than a quarter of the atoms are the band's, and give no value. Atoms' charges and spins, lengths and harmonic wavenumbers are r²SCAN's, the last with all but the defect's own atoms held. A free energy adds the ideal gases, those atoms' modes and an O₂'s spin states, less the chosen O's three modes for each O of the film that those atoms include or replace, and no other change in the film's vibrations or edges. To see whether the glass itself had relaxed, each of r²SCAN's forms was undone and relaxed, which can miss a gain. A form one hop away wasn't, and may include one. It's the end of a hop that was recorded, and others may end lower. In, Ga and Zn count as bonded to O, F or N within 2.65, 2.35 and 2.5 Å, and to Cl within 0.35 more. Two anions are bonded within 2.1 Å, or 2.3 with Cl. A metal's count of O leaves out an added O₂. Its bond to O is broken or made if it passes that length by 0.15 Å on both sides. Coordinates are in Å from the middle of the defect's anions, or from the O that has most of a lone hole, as are a form's distances to the chosen site and to other forms. The film's change leaves out any atom that is added or taken out, with its bonds.", "film's_making": "The film is modelled by 7 cubic, periodic and stoichiometric cells of 174 atoms, with no surface and no hydrogen of their own. A learned potential cooled each from a melt, at 10 K/ps from 1,900 to 700 K, at no pressure. 1 more of this film's cells was dropped for beginning to crystallise. r²SCAN relaxed the cells to zero pressure, though a cube keeps a shear stress of about 1 GPa, and aged them: it put a vacancy (neutral, and +2) or a proton at each O, or a hydride beside each metal atom, relaxed, undid that and relaxed again, and kept any form that was over 0.04 eV lower with no O–O or metal–metal bond. A wider search can still find lower ones. A sputtered or ALD film isn't made so, and its structure may differ.", "known_errors": "At 30 sites of ten such defects in three compositions, r²SCAN's search was repeated with up to twice the starts and other random shakes. Of their 55 forms, 51 kept their energy within 0.05 eV. The other four differed by 0.3 to 0.5 eV (20 to 35% of r²SCAN's mean gap), two each way, so a search can miss a lower form. The two that fell were among the five traps beside F or Cl, so the level (+1/−1) may well be too high, there by 0.15 eV. In cells four times as large, relaxed again in r²SCAN at the lower cutoff and with no new search, 55 formation energies moved by 0.13 eV, and 39 levels by 0.12 (root mean squares; both about 9% of that gap). Those of charged added O, of two holes and of two trapped electrons moved by up to 0.5. At the same structures, 16 r²SCAN levels differed in VASP by 0.04 eV, and 47 formation energies by 0.08 (root mean squares; 3 and 6% of that gap). At 15 sites this defect's formation energy at +1 was higher there, by 0.13 eV (9%) on average, for a reason that we haven't traced. From each method's conduction edge, 27 two-electron levels of added O, and of N, F or Cl in an O's place, lay on average 0.60 eV higher in r²SCAN than in the RPA with G₀W₀'s edge, and 0.42 higher in HSE06 (20 and 14% of G₀W₀'s gap). DD-PBE0's and HISS's differed from the RPA's by 2 and 4% of it (root mean squares).", "lab_check": "No energy or level of this defect in an amorphous film was compared with a measurement, so those and their trends with composition are unchecked. In crystals, the enthalpies of making ZnCl₂, GaCl₃ and InCl₃ from their metals' oxides and Cl₂, with O₂ given off, were compared with measured ones, at 298 K and with r²SCAN's harmonic modes. HSE06's were 0.06 eV off for each Cl (a root mean square; 25% of these small enthalpies), within our bar of 0.2 eV, r²SCAN's 28%, DD-PBE0's 24% and HISS's 9%. HSE06's changes between metals were off by 12% of the measured changes, within our bar of 50%. None has dispersion, which would lower these open crystals, so errors may cancel there. HSE06's gap of amorphous InGaZnO₄ is 21% under measured ones, and DD-PBE0's and HISS's are 8 to 9% over.", "cell": {"atoms": "In48 Ga12 Zn12 O102", "side_Å": 13.16, "film's_density_g/cm³": 6.37}, "site": "cell 1, site 98 (In4), an O that was chosen at random, apart from its cell's others", "that_O_in_the_perfect_film": {"its_metals_(and_how_many_O_each_has)": "In at 2.12 Å (5 O), In at 2.15 Å (5 O), In at 2.17 Å (5 O), In at 2.20 Å (5 O)", "Bader_charge_e": -1.29, "electron's_potential_energy_over_the_mean_at_O_eV": -0.23, "atoms_within_3.5_Å_of_it_xyz": "O 0.00 0.00 0.00; In -1.31 -1.58 0.53; In 0.52 0.66 1.98; In -0.74 1.20 -1.64; In 1.99 -0.67 -0.67; O 0.84 -0.13 -2.52; O 2.32 -0.20 1.31; O -0.62 -1.11 2.58; O -2.83 -0.20 0.63; O -1.47 2.58 -0.16; O -1.46 -2.06 -1.63; O 1.42 -2.62 -1.24; O 0.87 2.66 1.62"}, "cell's_gap_eV": {"r²SCAN": 1.07, "HSE06": 2.11, "DD-PBE0": 2.86, "HISS": 2.98, "HSE06, relaxed": 2.19}, "calculated_static_permittivity_in_the_correction": 14.0, "charges": [{"charge": "+1", "starting_structures": "25", "it_is": "a chloride ion", "its_anions": [{"atom": "Cl", "its_metals_(and_how_many_O_each_has)": "In at 2.53 Å (5 O), In at 2.63 Å (4 O), In at 2.74 Å (5 O), In at 2.81 Å (4 O)", "Bader_charge_e": -0.66}], "from_the_chosen_site_Å": 0.62, "film's_change": {"furthest_move": "In by 1.45 Å", "move_over_0.5_Å": "4 In and 1 O", "bonds_broken": "3 In–O", "bonds_made": "5 In–O"}, "atoms_within_3.5_Å_xyz": "Cl 0.00 0.00 0.00; In 0.75 1.04 2.18; In 2.52 -0.34 -0.67; In -0.35 1.78 -2.06; In -1.73 -1.49 1.64; O 1.37 0.27 -2.45; O -2.77 -0.06 0.62; O -1.15 -1.70 -2.00; O 2.61 0.21 1.32; O -0.88 2.88 -0.27; O -0.20 -0.82 2.97; O 1.89 -2.27 -1.26; In -2.94 -0.48 -1.35; O -0.64 -3.14 0.98; O -1.32 1.66 2.65", "its_own_atoms'_wavenumbers_cm⁻¹": [273, 262, 172], "formation_energy_eV": {"r²SCAN": 1.2, "HSE06": 1.55, "DD-PBE0": 1.87, "HISS": 2.04, "HSE06, relaxed": 1.62}, "of_which_the_images'_correction_in_r²SCAN_eV": 0.04, "to_add_for_a_free_energy_eV": {"against": "1 bar of Cl₂ and 0.2 bar of O₂", "100 °C": -0.04}}, {"charge": "−1", "starting_structures": "31, of which 31 shared their charge with a band, or had no bond to hold it", "no_form": "r²SCAN found none here, and the hybrids weren't tried."}], "levels_from_the_conduction_edge_eV": "None was found: in r²SCAN no form kept further electrons at the defect, so there it's probably a shallow donor.", "formation_energy_of_this_site's_bare_vacancy,_before_any_settling_elsewhere,_by_charge_eV": {"+2": {"r²SCAN": 2.11, "HSE06": 2.32, "DD-PBE0": 3.0, "HISS": 3.39, "HSE06, relaxed": 2.42}, "0": {"r²SCAN": 3.6, "HSE06": 3.61, "DD-PBE0": 3.68, "HISS": 4.42, "HSE06, relaxed": 3.53}}, "energy_of_filling_it_from_½Cl₂,_with_electrons_at_the_conduction_edge_eV": {"from charge 0 to +1": {"r²SCAN": -2.4, "HSE06": -2.06, "DD-PBE0": -1.81, "HISS": -2.38, "HSE06, relaxed": -1.91}, "from charge +2 to +1": {"r²SCAN": -0.91, "HSE06": -0.77, "DD-PBE0": -1.13, "HISS": -1.35, "HSE06, relaxed": -0.8}}, "if_it_parts_into_that_vacancy_and_a_distant_ion": {"added_ions_compared_in_this_cell": 1, "formation_energy_of_the_lowest_at_−1_eV": {"r²SCAN": -0.44, "HSE06": -0.1, "DD-PBE0": -0.45, "HISS": -0.39}, "its_sum_with_the_neutral_vacancy's_eV": {"r²SCAN": 3.16, "HSE06": 3.51, "DD-PBE0": 3.22, "HISS": 4.03}, "level_(+1/−1)_with_that_sum,_from_the_conduction_edge_eV": {"r²SCAN": 0.98, "HSE06": 0.98, "DD-PBE0": 0.68, "HISS": 1.0}, "note": "The bare vacancy is shallow in r²SCAN, so the band may take its electrons."}, "notes": ["At charge +1, this is the form into which it settled while its hops were searched, 0.40 eV under the first search's lowest in r²SCAN. ", "At charge +1, the film doesn't go back once the defect is undone, but in r²SCAN stays 0.12 eV over where it began."], "note_on_the_runs": "A run of rough relaxations has up to four, with the time of all and the steps of the longest.", "run_times": ["rough r²SCAN relaxations of a search, in our DFT code, 24 runs (174 atoms): 195 to 1,942 s each on 4 vCPUs (AMD EPYC, Intel Xeon).", "relaxations with a learned potential, and not DFT (174 atoms): 8 s on one shared H100.", "r²SCAN relaxation and single point, in our DFT code, 3 runs (174 atoms): 353 to 749 s each on 8 vCPUs (Intel Xeon).", "single points in HSE06, DD-PBE0, HISS, with the search for lower states, in our DFT code, 2 runs (174 atoms): 46 to 50 s each on one H100.", "HSE06 relaxation and single point, in our DFT code (174 atoms): 29 s on one H100.", "r²SCAN force constants by finite differences, in our DFT code, 3 runs (174 atoms): 259 to 678 s each on 8 vCPUs (AMD EPYC, Intel Xeon).", "the molecule Cl₂ in each method, with its modes, in our DFT code (2 atoms): 248 s on 8 vCPUs (Intel Xeon).", "the molecule O₂ in each method, in our DFT code (2 atoms): 58 s on one H200.", "HSE06 relaxation and single point, in our DFT code (174 atoms): 393 s on 16 vCPUs (AMD EPYC).", "rough r²SCAN relaxations of a search, in our DFT code (174 atoms): 38 s on 8 vCPUs (AMD EPYC).", "r²SCAN relaxation and single point, in our DFT code (174 atoms): 14 s on one H200.", "single points in HSE06, DD-PBE0, HISS, with the search for lower states, in our DFT code (174 atoms): 53 s on one H200.", "HSE06 relaxation and single point, in our DFT code (174 atoms): 26 s on one H200.", "single points in r²SCAN, HSE06, DD-PBE0, HISS, with the search for lower states, in our DFT code (174 atoms): 149 s on one H200.", "single points in HSE06, with the search for lower states, in our DFT code (174 atoms): 40 s on one H200."]}